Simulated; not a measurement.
{"title": "A matched pair for the selective deposition of Ru: RuO₄, with SiMe₂(NMe₂)₂ as the inhibitor, on TiN(100) and on Si₃N₄", "precursor": "RuO₄ [ruthenium tetroxide]", "inhibitor": "SiMe₂(NMe₂)₂ [bis(dimethylamino)dimethylsilane]", "co-reactant": "H₂ [hydrogen]", "series": ["Selective deposition: each precursor, after SiMe₂(NMe₂)₂ [bis(dimethylamino)dimethylsilane], on two surfaces. The first is bare TiN(100), and the second is amorphous Si₃N₄ with 4.3 NH₂ and 4.3 NH per nm²", "Selective deposition: RuO₄ [ruthenium tetroxide], after each inhibitor, on two surfaces. The first is bare TiN(100), and the second is amorphous Si₃N₄ with 4.3 NH₂ and 4.3 NH per nm²"], "method": "Plane-wave PAW DFT, on periodic slabs. Learned potentials quenched any glass and proposed the poses and paths, and r²SCAN+rVV10 refined the lowest, so it gives the structures, bond lengths and charges. The other functionals' energies are single points on those structures, with hybrids only where the slab has a gap. A lower pose or path may exist, and only a few sorts of first reaction were searched. On a layer those were up to three sorts at what is left of the surface, and one attack on the inhibitor.", "known_errors": "Such calculations failed our test of whether they predict a measured selectivity. A kinetic rule, which we fixed beforehand, turned their energies into a call of growth on one surface, on the other, or with no selectivity. It was right for 22 of 50 published cases (44%), where always saying “no selectivity” is right for 25. Of the 25 selective cases it got 6 and had 3 backwards, and it called 9 of the other 25 selective. Where all the functionals agreed it was right for 19 of 38. On 24 further cases it got 11, as does that same guess. This tests the slabs, the energies and that rule together, and says nothing of any one energy's accuracy. The simpler comparisons of rates that are given here weren't tested themselves, and neither they nor the methods' agreement should be read as a forecast of whether or where a film grows. Each surface is one small, ideal patch, which is taken to stay as it is. A rate is that of the most reactive site that was found, however scarce, so a face with few such sites can seem as reactive as one with many. Steps, grain boundaries, dirt, later reactions, the precursor's decomposition in the gas and the growth of nuclei are left out, so a ratio of first steps' rates isn't a film's selectivity. This method's transition states missed our check against measurements: r²SCAN+rVV10 put 18 of 19, mostly of small molecules on silicon and metals, lower against the gas than experiments do, and was off by 0.38 eV on average (76% of their mean size, or 3.7 decades in a rate at 250 °C), and rev-vdW-DF2 by 0.30 eV (59%). A second check judged r²SCAN+rVV10's mean errors by pass marks that we fixed beforehand. Its measurements are mostly of small molecules, and its desorptions mostly of weakly bound ones, near 200 K. The 55 free-energy barriers to desorption from metals were 22% off, mostly too high, which passes, but is no better than guessing one value for all (rev-vdW-DF2 was 30% off, mostly too low, and misses). Without Au and Ag r²SCAN+rVV10's error is 32%, which would miss. The 31 on bare oxides and graphite were 18% off, which passes (rev-vdW-DF2 was 29% off, and misses). The 20 prefactors of desorption were 1.5 decades off, mostly too high, which only just passes, but is no better than guessing one value for all. The 16 free-energy barriers to a first reaction on metals were 26% off, mostly too low, which misses (rev-vdW-DF2 was 26% off, mostly too low, and misses). The 14 free-energy barriers to a layer's decomposition on metals were 51% off, mostly too high, which misses, and is no better than guessing one value for all (rev-vdW-DF2 was 50% off, and misses). The worst was four times too high, in a perfect layer that left its fragments no free site, and 3 more layers gave no value. The 10 chances that a precursor reacts at a collision were 4.2 decades off, too high in 8, which misses, and is no better than guessing one value for all (rev-vdW-DF2 was 4.0 decades off, too high in 8, and misses). About half of those references are our estimates from the dose that saturates a face, whereas the calculation is for its best site. The 12 chances that H₂ or CH₄ reacts at a collision with a metal were 1.6 decades off, too high in 12, which passes (rev-vdW-DF2 was 1.0 decades off, too high in 10, and passes). The 43 full layers' densities were 27% off, which misses. On metals the outcome was right for 42 of 43 molecules that react on heating, and 18 of 27 that leave whole, which misses. Another 5 of its slowest cases hadn't ended. No rate was checked for a precursor of Mo, Ru or Hf, on a native oxide, or for any precursor on a layer. The Si₃N₄ slab isn't in its lowest form. The values here count from the slab as it was prepared, unless they say otherwise.", "definitions": "Energies are electronic ones, in eV, with no zero-point term. A binding energy, a top and a reaction energy count from the surface and the molecule apart, and are negative where they lie lower. A reaction's top is its highest saddle, or what stands in for one, and its products may lie higher still. Its barrier is that top above the whole molecule's bound state, as it's given. No barrier was searched between that state and the gas or a path's start, so the desorption barrier is taken as the binding's size. A reaction's values are those of the site where its path was followed, and its product may lie lower at another. A table of the fastest reaction's rates takes each method's own fastest at each temperature. But on a layer each reaction's way in from the gas was followed too, and gives the top where it's the harder step. A layer's loss counts from the intact layer, with any co-reactant apart. It's that of one of the better-held molecules, so a weaker one may go sooner, and the last ones later. A method that has no value for it is given r²SCAN+rVV10's in the fates. Those and the uptakes are a freshly dosed layer's, before any co-reactant. A star marks what is bound to the surface, and ·H a molecule or ligand that has taken up a hydrogen.", "rates": {"about": "Rates are by transition-state theory, from each named method's energies on r²SCAN+rVV10's structures, with a value for each temperature. The spread is the range of the methods' logarithms. rev-vdW-DF2 and optB88-vdW are close kin, so their agreement shows little. Gases are ideal, with their translation, rigid rotation, symmetry number and spin. Calculated vibrations are r²SCAN+rVV10's harmonic ones, of the whole molecule and of the surface's light atoms that it engages. A small imaginary one counts as real, and any under 50 cm⁻¹ is raised to that. Vibrations from the clean face are r²SCAN+rVV10's harmonic ones for the same sort of state without the inhibitor, so they leave out any entropy that crowding takes. Estimated vibrations come from a rule of ours, which turns a gas's rigid motions into soft vibrations and is fitted to calculated ones, so their prefactors are only typical ones. On 919 calculated states, most of them outside that fit, it misses the free energy's thermal part by 12% on average (about 13-fold in a rate at 280 °C), and by far more with bulky ligands, so it's shifted to match a like calculated state where there is one. Every site is taken to cover 0.2 nm², to match the calculated one, to ignore its neighbours and to trap each molecule that strikes it while it's empty. Desorption follows from that by detailed balance. “At once” marks a constant over kT/h, about 10¹³ s⁻¹, where this theory fails and no spread is given. A reaction's rate is how fast an unreacted site is converted for good, if that were its only reaction. A product can fall back until its by-product leaves, or until a further step uses it up, which is assumed to take a second. Only the time that a site spends unreacted is counted, so a rate can exceed that step's. A layer's group that leaves as a molecule counts as lost only once it's in the gas. An H atom that splits off an arriving molecule on a metal is assumed not to return. The rate includes the wait for a molecule, so it can't exceed the collisions, and methods that all reach that limit may still differ on the barrier. Tunnelling, other conformers and a weakly bound molecule's free gliding are left out, so the spread isn't the whole error. These are single steps on an ideal face, and not rates of growth.", "celsius": [150, 250, 350], "pressures_Pa": {"precursor": 10, "inhibitor": 100, "co-reactant": 100}}, "surfaces": {"TiN(100)": {"is": "bare TiN(100)", "work_function_eV": {"r²SCAN+rVV10": 2.79}}, "Si₃N₄": {"is": "amorphous Si₃N₄ with 4.3 NH₂ and 4.3 NH per nm²", "note": "This is one patch of 1.2 nm² of one glass, whose sites differ from each other and from other patches'. Its top has tetrahedra that share an edge, which may be unusually reactive.", "slab's_band_edges_from_the_vacuum_eV": {"r²SCAN+rVV10": {"highest_filled": -4.53, "lowest_empty": -0.76}, "HSE06-D3(BJ)": {"highest_filled": -5.15, "lowest_empty": -0.75}}}}, "precursor_on_the_clean_surfaces": {"TiN(100)": {"cell": "1.16 nm², 104 atoms before the gas, 3×3 k-points and 540 eV", "doubts": ["Some of these results are doubtful; see the notes after them."], "whole_molecule": {"held_by": "4 bonds between its O and the face's Ti and 1 bond between its Ru and the face's N", "shortest_distances_Å": {"its O to the face's Ti": 1.73, "its Ru to the face's N": 1.98}, "its_most_stretched_bond": "Ru–O, by 22%", "bader_charge_of_the_bound_molecule_e": -2.63, "binding_energy_eV": {"r²SCAN+rVV10": -8.75, "rev-vdW-DF2": -7.29, "optB88-vdW": -7.72, "spread": "1.46 eV (17%)"}, "vibrations": "calculated", "desorption": {"log10_rate_constant_per_second": {"r²SCAN+rVV10": [-85.8, -66.1, -52.7], "rev-vdW-DF2": [-68.4, -51.9, -40.8], "optB88-vdW": [-73.5, -56.1, -44.3], "spread": [17.4, 14.2, 11.9]}}}, "fastest_reaction_by_r²SCAN+rVV10_at_250_C": {"equation": "RuO₄ → RuO₂* + O* + O*, in which further bonds part too", "doubts": ["Some of these results are doubtful; see the notes after them."], "sort": "scission of its Ru–O bond", "lengths_at_its_top_Å": {"Ru–O, parting": 2.93}, "bader_charge_of_the_gas's_atoms_at_its_end_e": -3.13, "reaction_energy_eV": {"r²SCAN+rVV10": -7.85, "rev-vdW-DF2": -6.43, "optB88-vdW": -6.95, "spread": "1.42 eV (18%)"}, "vibrations": "calculated", "notes_on_the_results": {"doubts": ["By r²SCAN+rVV10 at 250 °C its product mostly falls back, so its rate rests on the assumed further step, and would be higher if that is quicker.", "One of its bonds parts where no saddle was located, so its saddle is that of another stage.", "Bonds other than its own changed too, and the energies include that."]}}, "notes_on_the_results": {"doubts": ["The bound molecule has a bond far longer than in the gas (Ru–O, by 22%), so it's only loosely called whole."]}}, "Si₃N₄": {"cell": "1.16 nm², 105 atoms before the gas, 1×1 k-points and 540 eV", "doubts": ["Some of these results are doubtful; see the notes after them."], "whole_molecule": {"held_by": "2 bonds between its O and the face's Si and 2 bonds between its Ru and the face's N", "shortest_distances_Å": {"its O to the face's Si": 1.71, "its Ru to the face's N": 2.25}, "its_most_stretched_bond": "Ru–O, by 12%", "bader_charge_of_the_bound_molecule_e": -1.37, "binding_energy_eV": {"r²SCAN+rVV10": -1.02, "rev-vdW-DF2": -0.7, "optB88-vdW": -0.89, "HSE06-D3(BJ)": -0.78, "spread": "0.32 eV (31%)"}, "vibrations": "calculated", "desorption": {"log10_rate_constant_per_second": {"r²SCAN+rVV10": [6.9, 9.0, 10.4], "rev-vdW-DF2": [10.8, 12.2, 13.1], "optB88-vdW": [8.5, 10.3, 11.5], "HSE06-D3(BJ)": [9.8, 11.4, 12.4], "spread": [3.9, 3.2, 2.7]}}}, "fastest_reaction_by_r²SCAN+rVV10_at_250_C": {"equation": "RuO₄ → RuO₄*, with new covalent bonds", "doubts": ["Some of these results are doubtful; see the notes after them."], "sort": "a reaction in which the face's Si–N bond parts", "lengths_at_its_top_Å": {"Si–N, parting": 2.58, "O–N, forming": 2.94, "O–Si, forming": 3.66}, "bader_charge_of_the_gas's_atoms_at_its_end_e": -1.26, "reaction_energy_eV": {"r²SCAN+rVV10": -1.44, "rev-vdW-DF2": -0.91, "optB88-vdW": -1.12, "HSE06-D3(BJ)": -1.99, "spread": "1.08 eV (75%)"}, "vibrations": "calculated and estimated", "notes_on_the_results": {"doubts": ["Its top has no imaginary vibration among the atoms that were moved, so it's very flat, or needs more of the face to move.", "Its reaction energy is that of a lower form of the product, to which no way was calculated."]}}, "other_reactions": [{"equation": "N–H* + RuO₄ → N–RuO₃(OH)*", "doubts": ["Some of these results are doubtful; see the notes after them."], "r²SCAN+rVV10": {"reaction_energy_eV": -0.33}, "notes_on_the_results": {"doubts": ["At 250 °C its product mostly falls back.", "The total spin changes on its way, and that crossing wasn't calculated.", "A path with a saddle 0.94 eV lower was passed over, for its poorer product or its other stages."]}}], "notes_on_the_results": {"doubts": ["In r²SCAN+rVV10 both the bound molecule and the face have gained spin, so an electron has probably moved between them, and the binding includes that.", "D3's coefficients for Ru switch near these structures, by a step of about 0.11 eV for each such atom, so HSE06-D3(BJ)'s values are less sure.", "The program warned of the electronic state or energy of the bound molecule (changed order)."]}}}, "inhibitor_on_the_clean_surfaces": {"TiN(100)": {"cell": "1.16 nm², 104 atoms before the gas, 3×3 k-points and 510 eV", "whole_molecule": {"held_by": "2 bonds between its N and the face's Ti", "shortest_distances_Å": {"its N to the face's Ti": 2.5}, "its_most_stretched_bond": "Si–N, by 4%", "bader_charge_of_the_bound_molecule_e": -0.07, "binding_energy_eV": {"r²SCAN+rVV10": -1.43, "rev-vdW-DF2": -1.17, "optB88-vdW": -1.4, "spread": "0.26 eV (18%)"}, "vibrations": "calculated", "desorption": {"log10_prefactor_per_second_at_250_C": 20.5, "log10_rate_constant_per_second": {"r²SCAN+rVV10": [4.8, 7.8, 9.8], "rev-vdW-DF2": [7.9, 10.3, 11.9], "optB88-vdW": [5.2, 8.2, 10.1], "spread": [3.1, 2.5, 2.1]}}}, "fastest_reaction_by_r²SCAN+rVV10_at_250_C": {"equation": "SiMe₂(NMe₂)₂ → SiMe₂(NMe₂)* + NMe₂*", "doubts": ["Some of these results are doubtful; see the notes after them."], "sort": "scission of its Si–NMe₂ bond", "lengths_at_its_top_Å": {"Si–N, parting": 2.28}, "bader_charge_of_the_gas's_atoms_at_its_end_e": 0.17, "reaction_energy_eV": {"r²SCAN+rVV10": -1.52, "rev-vdW-DF2": -1.19, "optB88-vdW": -1.42, "spread": "0.33 eV (22%)"}, "vibrations": "calculated", "log10_prefactor_per_second_at_250_C": 11.1, "notes_on_the_results": {"doubts": ["Its reaction energy is that of a lower form of the product, to which no way was calculated."]}}, "other_reactions": [{"equation": "SiMe₂(NMe₂)₂ → C₆H₁₇N₂Si* + H*, by C–H scission, with the H going to the face's N", "r²SCAN+rVV10": {"reaction_energy_eV": -0.26}, "notes_on_the_results": {"doubts": ["At 250 °C its product mostly falls back."]}}, {"equation": "SiMe₂(NMe₂)₂ → C₆H₁₇N₂Si* + H*, by C–H scission, on the face's metal atoms", "r²SCAN+rVV10": {"reaction_energy_eV": -1.25}}]}, "Si₃N₄": {"cell": "1.16 nm², 105 atoms before the gas, 1×1 k-points and 510 eV", "whole_molecule": {"held_by": "1 hydrogen bond between its N and the face's H", "shortest_distances_Å": {"its N to the face's H": 2.31}, "bader_charge_of_the_bound_molecule_e": 0.0, "binding_energy_eV": {"r²SCAN+rVV10": -0.75, "rev-vdW-DF2": -0.66, "optB88-vdW": -0.92, "HSE06-D3(BJ)": -0.81, "ωB97M-V": -0.87, "spread": "0.26 eV (35%)"}, "vibrations": "calculated", "desorption": {"log10_prefactor_per_second_at_250_C": 18.2, "log10_rate_constant_per_second": {"r²SCAN+rVV10": [10.6, 12.0, 13.0], "rev-vdW-DF2": [11.7, 12.9, "at once"], "optB88-vdW": [8.6, 10.4, 11.7], "HSE06-D3(BJ)": [9.9, 11.5, 12.5], "ωB97M-V": [9.2, 11.0, 12.1], "spread": [3.1, 2.5, null]}}}, "fastest_reaction_by_r²SCAN+rVV10_at_250_C": {"equation": "N–H* + SiMe₂(NMe₂)₂ → N–SiMe₂(NMe₂)* + HNMe₂", "sort": "exchange of its NMe₂ with the face's N–H", "lengths_at_its_top_Å": {"N–H, parting": 1.69, "H–N, forming": 1.07, "Si–N, forming": 2.45}, "reaction_energy_with_the_by_product_in_the_gas_eV": {"r²SCAN+rVV10": -0.47, "rev-vdW-DF2": -0.41, "optB88-vdW": -0.56, "HSE06-D3(BJ)": -0.62, "ωB97M-V": -0.55, "spread": "0.21 eV (45%)"}, "desorption_barrier_of_the_by_product_eV": {"r²SCAN+rVV10": 0.43, "rev-vdW-DF2": 0.41, "optB88-vdW": 0.52, "HSE06-D3(BJ)": 0.48, "ωB97M-V": 0.45, "spread": "0.11 eV (26%)"}, "vibrations": "calculated", "log10_prefactor_per_second_at_250_C": 11.3}}}, "inhibitor_layers": {"TiN(100)": {"form": "a layer of SiC₄H₁₂N and C₂H₆N from SiMe₂(NMe₂)₂, held by Si–N and N–Ti bonds (SiMe₂(NMe₂)₂ → SiC₄H₁₂N* + C₂H₆N*)", "molecules_in_the_cell": 2, "molecules_per_nm2": 1.1, "height_Å": 4.0, "bonds_to_the_face_of_its_largest_fragment": {"Si–N": {"for_each_molecule": 1.0, "mean_Å": 1.73}, "N–Ti": {"for_each_molecule": 1.0, "mean_Å": 2.36}}, "share_of_the_face_hidden_from_above": 0.72, "widest_opening_from_above_Å": 2.9, "widest_opening_with_one_missing_Å": 9.0, "energy_of_adding_the_first_eV": {"r²SCAN+rVV10": -1.53, "rev-vdW-DF2": -1.19, "optB88-vdW": -1.41, "spread": "0.34 eV (22%)"}, "loss_by_heat": {"equation": "C₄H₁₂NSi* → CH₃* + C₃H₉NSi*", "doubts": ["Only the scission of one of each molecule's Si–C bonds was searched. Its other bonds may part far sooner.", "Some of these results are doubtful; see the notes after them."], "reaction_energy_eV": {"r²SCAN+rVV10": 1.44, "rev-vdW-DF2": 1.49, "optB88-vdW": 1.44, "spread": "0.05 eV (3%)"}, "vibrations": "calculated and estimated", "log10_rate_of_crossing_its_top_per_molecule_per_second": {"r²SCAN+rVV10": [-7.1, -3.3, -0.7], "rev-vdW-DF2": [-7.4, -3.5, -0.9], "optB88-vdW": [-7.6, -3.6, -1.0], "spread": [0.5, 0.3, 0.3]}, "notes_on_the_results": {"doubts": ["By r²SCAN+rVV10 at 250 °C its product mostly falls back, so its rate of crossing is an upper limit on its decomposing by this path.", "In C₄H₁₂NSi* → CH₃* + C₃H₉NSi* nothing was followed to the gas. Its products lie where the path ended, which may be far above their lowest places. So the molecule may decompose nearly as fast as it crosses that top."]}}, "loss_by_H₂": {"equation": "C₄H₁₂NSi* + H₂ → C₄H₁₃NSi + H*", "reaction_energy_with_the_by_product_in_the_gas_eV": {"r²SCAN+rVV10": 2.09, "rev-vdW-DF2": 1.86, "optB88-vdW": 2.05, "spread": "0.23 eV (11%)"}, "vibrations": "calculated", "log10_rate_per_molecule_per_second": {"r²SCAN+rVV10": [-24.6, -19.1, -15.4], "rev-vdW-DF2": [-23.7, -18.4, -14.8], "optB88-vdW": [-23.7, -18.4, -14.8], "spread": [0.9, 0.7, 0.6]}, "notes_on_the_results": {"doubts": ["Bonds other than its own changed too, and the energies include that."]}}}, "Si₃N₄": {"no_layer": "No layer was built, since by r²SCAN+rVV10 the whole molecule leaves within a second even at 100 °C, and no reaction that was found would leave a lasting product within an hour at 1 kPa and up to 400 °C."}}, "precursor_on_a_full_layer": {"TiN(100)": {"note": "These take the layer as given, though r²SCAN+rVV10 doesn't show it to stay at 350 °C.", "cell": "1.78 nm², with 214 atoms in the slab and its layer, 2×2 k-points and a cutoff of 540 eV", "not_searched": ["No further reaction was searched, since in the learned potential the precursor reacts freely with the face itself.", "The products of scission of its Ru–O bond didn't keep their bonds as DFT relaxed them."], "whole_molecule": "No adsorbed state in which it stays whole is given.", "fastest_reaction_by_r²SCAN+rVV10_at_250_C": {"equation": "RuO₄ → its products* (Ru–O parted)", "doubts": ["Some of these results are doubtful; see the notes after them."], "sort": "the reaction of a pose as DFT relaxed it", "reaction_energy_eV": {"r²SCAN+rVV10": -8.97, "rev-vdW-DF2": -7.38, "optB88-vdW": -7.77, "spread": "1.59 eV (18%)"}, "vibrations": "estimated", "notes_on_the_results": {"doubts": ["No barrier was found on the path to its product, so its rate is an upper limit.", "That nothing hinders its way from the gas is the learned potential's finding alone."]}}, "notes_on_the_results": {"doubts": ["No sound bound state of the whole precursor was found, but a pose reacted as DFT relaxed it."]}}}, "precursor_on_a_layer_with_one_molecule_missing": {"TiN(100)": {"note": "These take the layer as given, though r²SCAN+rVV10 doesn't show it to stay at 350 °C.", "cell": "1.78 nm², with 187 atoms in the slab and its layer, 2×2 k-points and a cutoff of 540 eV", "not_searched": ["No further reaction was searched, since in the learned potential the precursor reacts freely with the face itself."], "whole_molecule": "No adsorbed state in which it stays whole is given.", "other_reactions": [{"equation": "RuO₄ → its products* (Ru–O parted)", "doubts": ["Some of these results are doubtful; see the notes after them."], "r²SCAN+rVV10": {"reaction_energy_eV": -9.1}, "notes_on_the_results": {"doubts": ["No barrier was found.", "That nothing hinders its way from the gas is the learned potential's finding alone."]}}], "notes_on_the_results": {"doubts": ["No sound bound state of the whole precursor was found, but a pose reacted as DFT relaxed it."]}}}, "comparison": {"about": "These are calculated steps on ideal slabs, and no forecast of whether or where a film grows, even where the methods agree. A rule that we built on such steps called 22 of 50 published cases of selective deposition rightly (44%), where always saying “no selectivity” gets 25. What follows comes from the same states as the rates above. The precursor's uptake is how often an empty site gains it for at least a second. Where the bound molecule stays that long, every collision is assumed to count, less any that a calculated saddle before that state turns back. Otherwise it's the collisions times the chance of its likeliest reaction that leaves its central atom there. It has a range where a product can fall back or carry that atom off, or where the whole molecule, if it ignored its neighbours, would fill most sites but leaves within a second, as the further step that uses that state up takes a second or no time. Where r²SCAN+rVV10 has a by-product leave within that second, its calculated exit is the further step, and gives no range. By our own criterion the inhibitor stays where a lone molecule takes the layer's form within 100 s at 100 Pa, and then can't return to the gas within a second. A form that loses an H to a metal, or an acidic one to a bare metallic nitride's N or a metal's adsorbed O (whose hop to the metal is assumed), stays instead unless it's over 0.2 eV uphill in free energy, with that H adsorbed or gone as H₂ at 0.1 Pa, and always where we lack the H's energy. The layer is then taken to be complete, unless heat removes one of its molecules, or takes one over the top of a scission on a metal (other than a β hydrogen's), within a second, which may only thin it, and the precursor then has no rate. Nor has it where a form that wouldn't last crosses such a top, or loses one of two fragments other than H, sooner than it returns to the gas. Otherwise, where no form stays the surface is taken to be clean, though a few molecules may still break there, and where only another form does, whose layer wasn't calculated, the precursor has no rate. A layer is full by our own cut-off on what a further molecule gains, and a missing molecule's site is as it was before the inhibitor came. Further bonds, cross-links and reactions of a molecule's leftover ligands are left out, and only a few sorts of loss were searched. A form that has given off a by-product is assumed not to return, though on a hydroxylated oxide it might, by taking a neighbouring OH's proton.", "the_inhibitor's_fate": {"TiN(100)": {"note": "These leave out a possible way of decomposing, which wasn't searched.", "r²SCAN+rVV10": ["stays", "stays", "doesn't stay"], "rev-vdW-DF2": ["reacts too slowly to stay", "doesn't stay", "doesn't stay"], "optB88-vdW": ["stays", "stays", "doesn't stay"]}, "Si₃N₄": {"r²SCAN+rVV10": ["reacts too slowly to stay", "reacts too slowly to stay", "reacts too slowly to stay"], "rev-vdW-DF2": ["reacts too slowly to stay", "reacts too slowly to stay", "reacts too slowly to stay"], "optB88-vdW": ["reacts too slowly to stay", "reacts too slowly to stay", "reacts too slowly to stay"], "HSE06-D3(BJ)": ["reacts too slowly to stay", "reacts too slowly to stay", "reacts too slowly to stay"], "ωB97M-V": ["reacts too slowly to stay", "reacts too slowly to stay", "reacts too slowly to stay"]}}, "log10_of_the_precursor's_uptake_on_TiN(100)_over_that_on_Si₃N₄": {"without the inhibitor": {"r²SCAN+rVV10": ["7.5 to 10.4", "6.9 to 9.2", "6.4 to 8.4"], "rev-vdW-DF2": [9.5, 9.0, "7.8 to 10.1"], "optB88-vdW": [7.9, 7.3, "6.7 to 8.4"], "spread": [2.5, 2.1, 1.7]}}, "at_250_C": {"the inhibitor": "By r²SCAN+rVV10, on TiN(100) the inhibitor stays, and on Si₃N₄ it reacts too slowly to stay. On TiN(100) the layer may decompose far sooner than calculated, by a scission that wasn't searched. On TiN(100) each of its molecules keeps a reactive group on its Si, whose further reactions are left out. By rev-vdW-DF2, on TiN(100) it doesn't stay.", "without the inhibitor": "By r²SCAN+rVV10, on TiN(100) the precursor binds by 8.8 eV and stays, and is assumed to be taken up at every collision, which is an upper limit, as any barrier on its way in is left out. On TiN(100) its bound state already has a bond far longer than in the gas, and so is partly reacted. On Si₃N₄ the precursor is taken up by reacting (RuO₄ → RuO₄*, with new covalent bonds), at about 10^-5 s⁻¹, or at about 10^-3 s⁻¹ if the product of another path (N–H* + RuO₄ → N–RuO₃(OH)*), which can fall back, is used up at once. Its calculated uptake is at least tenfold faster on TiN(100) by all 3 methods."}}, "run_times": {"about": "Measured hours of all the calculations that this pair draws on, most of which other records share. A card is a GPU.", "programs": ["dft", "dft", "PET-MAD-S 1.6.0", "simple-dftd3 1.7"], "r²SCAN+rVV10": {"core_hours": 1180.51}, "rev-vdW-DF2": {"core_hours": 90.5}, "optB88-vdW": {"core_hours": 94.11}, "HSE06-D3(BJ)": {"core_hours": 0.08, "card_hours": 0.11}, "ωB97M-V": {"core_hours": 0.09, "card_hours": 0.06}, "searches, and other runs": {"core_hours": 375.48, "card_hours": 0.1}}}